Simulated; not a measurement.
{"series": "Splitting the dimer of MMe2Et, in the gas", "what_changes": "the central atom, M", "about": "These values are gathered from the members' own records, and the series may have further members that aren't given here. A pair of members is compared in the methods that have both. The methods disagree on it if two put it in opposite orders, each by more than any stated margin, and it's otherwise too close to tell if one is within that margin. Signs are counted likewise. A percentage is null where the mean size is within the margin. Agreement between methods doesn't show that they're right.", "quantities": [{"quantity": "the reaction's enthalpy at 298 K, in kJ/mol", "methods_and_checks": ["Single points, in Gaussian bases, on PBE0-D3(BJ) structures, with shared vibrational and spin–orbit terms. CCSD(T) is in a triple-zeta basis, with MP2's correction to quadruple zeta. A member may never have been made. The check that follows covers only the members that are marked as within it. On 20 measured enthalpies of splitting dimers (halides of Li, Na, K, Al, Ga, In, Sn and Fe, and Al2Me6), ωB97M-V is off by a mean of 5 kJ/mol (3.1%), and passes the marks that were set beforehand."], "members": [{"member": "BMe2Et", "note": "The lowest dimer found is a loose pair, with no bonded bridge.", "ωB97M-V": 11.8, "PBE0-D3(BJ)": 11.2, "r²SCAN-D4": 10.4, "ωB97M(2)": 9.6, "CCSD(T)": 11.4}, {"member": "AlMe2Et", "note": "It's within the check. The dimer is bridged by 2 Me.", "ωB97M-V": 90.3, "PBE0-D3(BJ)": 100.1, "r²SCAN-D4": 99.7, "ωB97M(2)": 83.9, "CCSD(T)": 87.7}, {"member": "GaMe2Et", "note": "It's within the check. The dimer is bridged by 2 Me.", "ωB97M-V": 25.7, "PBE0-D3(BJ)": 29.2, "r²SCAN-D4": 33.9, "ωB97M(2)": 26.2, "CCSD(T)": 30.3}, {"member": "InMe2Et", "note": "It's within the check. The dimer is bridged by 2 Me.", "ωB97M-V": 43.1, "PBE0-D3(BJ)": 39.5, "r²SCAN-D4": 45.4, "ωB97M(2)": 41.2, "CCSD(T)": 43.1}], "agreement": {"margin": 4.0, "all methods": {"on_each_member's_sign": {"agree": 4, "disagree": 0}, "on_each_pair's_order": {"agree": 6, "disagree": 0}}, "PBE0-D3(BJ) against ωB97M-V": {"on_each_member's_sign": {"agree": 4, "disagree": 0}, "on_each_pair's_order": {"agree": 6, "disagree": 0}, "mean_difference": 2.27, "mean_absolute_difference_as_percent_of_the_mean_size": 10.2, "mean_absolute_difference_in_changes_between_members_as_percent_of_their_mean_size": 17.5}, "r²SCAN-D4 against ωB97M-V": {"on_each_member's_sign": {"agree": 4, "disagree": 0}, "on_each_pair's_order": {"agree": 6, "disagree": 0}, "mean_difference": 4.62, "mean_absolute_difference_as_percent_of_the_mean_size": 12.5, "mean_absolute_difference_in_changes_between_members_as_percent_of_their_mean_size": 15.1}, "ωB97M(2) against ωB97M-V": {"on_each_member's_sign": {"agree": 4, "disagree": 0}, "on_each_pair's_order": {"agree": 6, "disagree": 0}, "mean_difference": -2.5, "mean_absolute_difference_as_percent_of_the_mean_size": 6.4, "mean_absolute_difference_in_changes_between_members_as_percent_of_their_mean_size": 8.3}, "CCSD(T) against ωB97M-V": {"on_each_member's_sign": {"agree": 4, "disagree": 0}, "on_each_pair's_order": {"agree": 6, "disagree": 0}, "mean_difference": 0.4, "mean_absolute_difference_as_percent_of_the_mean_size": 4.4, "mean_absolute_difference_in_changes_between_members_as_percent_of_their_mean_size": 8.7}}}]}